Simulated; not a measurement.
{"material": "amorphous Al₅₅Hf₄₅ oxide", "family": "amorphous high-κ oxides", "design": {"base": "Al", "second": "Hf", "second_percent": 45, "third": null, "third_percent": 0, "fourth": null, "fourth_percent": 0, "nitrogen": 0}, "nominal_atomic_percent": {"Al": 20.18, "Hf": 16.51, "O": 63.3}, "method": "The learned potential PET-MAD-S 1.6 cooled 6 melts of about 99 atoms (starting temperature 3900 to 4500 K) at 86 to 99 K/ps, with its pressure corrected to DFT's, to 45% of their starting temperature, and then to 300 K in a few ps. r²SCAN+rVV10 then relaxed each glass's atoms and volume at 0 K. Springs kept the hot anions from pairing. So fast a quench leaves more disorder than a real glass has, and the composition may really crystallise or unmix. VASP then calculated the cells in r²SCAN+rVV10 at one k-point, without spin. A cell counts as relaxed if no force is over 0.15 eV/Å. A learned potential proposes how the ions follow a strain or a field, and directions in which it slides are pinned. That can leave one cell's modulus a fifth too high. The moduli are Voigt's averages, an upper bound. Neighbours are counted within 1.32 times the cation's usual distance to its three nearest anions, and their means are over the cations. The mean bond length averages each kind of bond's median. The formation energy is from the elements' crystals and molecules, whose runs had their own cutoff and k-meshes, with no correction. The electrons' responses are plain r²SCAN's. The spectrum is of independent electrons on a finer mesh, with the empty bands raised by HSE06's shift. Tauc's line is fitted where α is 30,000 to 200,000 per cm, and no gap is given where it ends well below the cells' lowest transitions. The index is at 633 nm, from ε∞ in a finite field, with that spectrum's dispersion.", "check_against_measurements": {"summary": "Against measurements on dense films and bulk glasses of oxides and oxynitrides, this method's mean error, and its root-mean-square error in a change, were: density 1% low and 5% (45 cases); Young's modulus 18% low and 21% (29 cases); index 1% high and 3% (34 cases); dielectric constant κ 3% low and 37% (76 cases); Tauc gap 13% low and 23% (31 cases, and 1 with no value). Over amorphous materials of all sorts, they were 1% high and 2% for 50 bond lengths, and 1% high and 13% for 53 coordination numbers. No formation energy or thermal conductivity was compared.", "properties": {"density": {"bar": "met", "least_change_taken_as_resolved": "12%"}, "Young's modulus": {"bar": "missed, with an error in a change of 21% (23% among films), against a bar of 11% and 64% for predicting no change", "least_change_taken_as_resolved": "26%"}, "refractive index": {"bar": "missed, with an error in a change of 4.1% among films, against a bar of 3.5% and 19% for predicting no change", "least_change_taken_as_resolved": "7%"}, "dielectric constant κ": {"bar": "missed, with an error in a change of 37% (45% among films), against a bar of 15% and 90% for predicting no change", "least_change_taken_as_resolved": "57%"}, "Tauc gap": {"bar": "missed, with an error in a change of 23%, against a bar of 9% and 39% for predicting no change", "least_change_taken_as_resolved": "26%"}, "mean bond length": {"bar": "missed, with an error in a change of 2.7% among films, against a bar of 2% and 22% for predicting no change", "least_change_taken_as_resolved": "4%"}, "mean coordination number": {"bar": "missed, with an error in a change of 13% (15% among films), against a bar of 10% and 69% for predicting no change", "least_change_taken_as_resolved": "17%"}}}, "density_g_per_cm3": {"mean": 6.491, "standard_error": 0.04, "cells": 6}, "youngs_modulus_gpa": {"mean": 156.355, "standard_error": 8.448, "cells": 6}, "refractive_index": {"mean": 1.888, "standard_error": 0.005, "cells": 4}, "static_dielectric_constant": {"mean": 13.495, "standard_error": 0.439, "cells": 4}, "tauc_gap_ev": {"mean": 5.801, "standard_error": 0.025, "cells": 4}, "mean_coordination": {"mean": 5.45, "standard_error": 0.069, "cells": 6}, "mean_bond_length_angstrom": {"mean": 1.966, "standard_error": 0.004, "cells": 6}, "formation_energy_ev_per_atom": {"mean": -3.461, "standard_error": 0.005, "cells": 6}, "reuss_lower_bound_on_youngs_modulus_gpa": 138.793, "neighbours": {"Al": {"O": {"number": 4.692, "median_distance_angstrom": 1.813}}, "Hf": {"O": {"number": 6.378, "median_distance_angstrom": 2.103}}, "O": {"Al": {"number": 1.497, "median_distance_angstrom": 1.813}, "Hf": {"number": 1.662, "median_distance_angstrom": 2.103}}}, "spectrum": {"note": "Near and below the gap it includes the defect states that so fast a quench leaves.", "photon_energy_ev": [4.8, 5.3, 5.8, 6.3, 6.8, 7.3, 7.8, 8.3, 8.8], "epsilon_2": [0.0, 0.0, 0.044, 0.253, 0.879, 1.909, 2.784, 3.414, 3.717]}, "notes_on_the_results": {"remarks": ["HSE06's highest filled and lowest empty levels at Γ, which may be a defect's, lie 5.43, 5.58, 5.62, 5.64 eV apart in the cells. It puts the six levels on each side of the gap 1.15 eV further apart, on average, than r²SCAN does.", "Tauc's line is fitted to the cells' mean r²SCAN spectrum of independent electrons, raised by that much, where α is 30,000 to 200,000 cm⁻¹. α first reaches 10,000 cm⁻¹ at 6.00 eV and 100,000 cm⁻¹ at 6.70 eV.", "The cells' own indices are 1.886, 1.903, 1.881, 1.882, and those cells' mean density is 6.463 g/cm³."]}, "run_times": ["melt and quench on the learned potential PET-MAD-S 1.6 (with VASP's single points, to correct its pressure), 6 runs (98 to 101 atoms): 3,784 to 8,067 s each on 4 vCPUs (AMD EPYC, Intel Xeon).", "r²SCAN+rVV10 relaxation in VASP, 6 runs (98 to 101 atoms): 325 to 1,130 s each on 16 vCPUs (AMD EPYC, Intel Xeon).", "r²SCAN response to a field in VASP, 4 runs (98 to 101 atoms): 1,014 to 2,770 s each on 16 vCPUs (AMD EPYC, Intel Xeon).", "r²SCAN+rVV10 force constants in VASP, 4 runs (98 to 101 atoms): 543 to 718 s each on 16 vCPUs (AMD EPYC, Intel Xeon).", "r²SCAN+rVV10 elastic constants in VASP, 6 runs (98 to 101 atoms): 712 to 1,815 s each on 16 vCPUs (AMD EPYC, Intel Xeon).", "HSE06 levels in VASP, 4 runs (98 to 101 atoms): 159 to 242 s each on 16 vCPUs (AMD EPYC).", "r²SCAN optical spectrum in VASP, 4 runs (98 to 101 atoms): 564 to 756 s each on 16 vCPUs (AMD EPYC)."]}